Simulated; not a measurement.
{"formula": "ZrIr2", "space_group": "Fd-3m", "property": "electron–phonon coupling and superconductivity", "method": {"name": "An attempt at harmonic phonons and their coupling to the electrons by linear response in r²SCAN, without spin–orbit coupling", "program": "dft", "known_error": "In our tests, several metals that have been made had an imaginary phonon in PBEsol, and of the 48 that didn't, three had one in r²SCAN."}, "notes": ["The remaining notes are on the crystal's structure and ground state.", "A real form can lie above another if it is made at high pressure or temperature. DFT can also misrank two forms, as r²SCAN puts rutile above anatase, and hcp Co above bcc."], "structure": {"origin_choice": 2, "cell": {"a": 7.385}, "sites": [["Zr", "8a", 0.125, 0.125, 0.125], ["Ir", "16d", 0.5, 0.5, 0.5]], "relaxed_in": "r²SCAN", "starting_structure": "a measured one from the Crystallography Open Database"}, "values": {"electron_phonon_coupling_lambda": null, "superconducting_temperature_K": null}, "measured": ["The measured superconducting critical temperature is 4 K, from the electrical resistivity, on a polycrystal (Yang et al., Chinese Physics B, 2023)."], "ground_state": {"method": "r²SCAN", "program": "dft", "energy_above_hull_meV_per_atom": 117, "magnetic_order": "none"}, "notes_on_the_results": {"notes": ["No value is given. In r²SCAN it has an imaginary harmonic phonon, of 10.9i meV at Γ. The crystal may distort, or be held by its atoms' own motion, or the functional may be wrong. Over the three modes of that frequency, Ir has 100% of the atoms' mean square displacement. Of the mean square motion between Ir and its nearest neighbours (Ir), nearly all is across the bonds. Spin–orbit coupling is left out, which may matter with Ir.", "The remaining notes are on the crystal's structure and ground state.", "The crystal lies 117 meV per atom above another structure of this formula, one from Alexandria in space group I4_1/amd."]}, "run_times": {"this_property": ["r²SCAN single point, 2 runs (6 atoms): 5 s (5×5×5 k-mesh) and 10 s (1,024 k-points) on 4 vCPUs (Intel Xeon).", "r²SCAN relaxation (6 atoms, 7×7×7 k-mesh, 2 steps): 6 s on 4 vCPUs (Intel Xeon).", "r²SCAN DFPT electron–phonon coupling with its ground state, Boltzmann resistivity and Eliashberg equations, stopped early after an imaginary phonon (6 atoms, 432 k-points, 16-point q-mesh): 43 s on 16 vCPUs (AMD EPYC).", "Together these used 13 vCPU-minutes."]}}